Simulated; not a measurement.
{"property": "core-level binding energies and their shifts (XPS)", "surface": "α-cristobalite SiO₂(101) with 4.9 single silanols per nm²", "species": "Mo(NtBu)2(NMe2)2 (bis(tert-butylimido)bis(dimethylamido)molybdenum), adsorbed whole. No atom of it is within bonding distance of the surface. It accepts 3 hydrogen bonds.", "structure_from": "r²SCAN+rVV10 in our DFT code relaxed it, after a search with a learned potential. It's the lowest structure found in which the adsorbate stays whole, and its reactions, which may lead lower, weren't searched for. In that functional it lies at -1.23 eV from the clean slab and the free adsorbate.", "series": ["Core levels after adsorption of compounds of Mo on α-cristobalite SiO₂(101) with 4.9 single silanols per nm², changing the ligands", "Core levels after adsorption of Mo(NtBu)2(NMe2)2 on hydroxylated crystalline oxides, changing the oxide", "Core levels after adsorption of Mo(NtBu)2(NMe2)2 on the metals, nitrides and oxides that meet in selective deposition, changing the surface"], "slab": "The slab was cut from the bulk crystal, with two sheets of tetrahedra. Its lowest layers are held at the bulk's places, and their cut bonds are capped with H. Its top was annealed with the learned potential PET-MAD-S 1.6, and r²SCAN+rVV10 then chose among several forms. Here its cell has 64 O, 32 Si, 46 H, Mo, 12 C and 4 N in all, on 1.63 nm², which makes 0.61 of the added species per nm².", "definition": "A binding energy is the energy that takes one electron out of that atom's core shell, with the other electrons relaxed and the nuclei held, as in the main line of an X-ray photoelectron spectrum (XPS). It counts from the clean face's vacuum level, with the substrate's own lines held where they are on the clean face, as spectra are aligned in practice. A measured spectrum counts from the sample's Fermi level, and so lies several eV lower, so it's the distances between the lines here, the substrate's included, that compare with one. A shift is this line less the other, so that a positive one is a higher binding energy. Its initial-state part is the change in the depth of the shell's Kohn–Sham level without a hole, and its final-state part is the rest, which is negative where the hole is better screened. Satellites, multiplets and vibrations are left out.", "method": "Plane-wave PAW DFT in VASP 6.6.1, in r²SCAN, HSE06 and PBEsol, all on that one structure, with a cutoff of 450 eV, real-space projectors, Gaussian smearing of 0.05 eV, the Γ point, and the Coulomb kernel cut off across the vacuum. The PAW files are O, Si_GW, H, Mo_sv, C and N_GW. Each energy is the difference of two self-consistent total energies, with and without the hole (ΔSCF). The hole is spherical and has no spin, and the rest of the core is frozen. The runs have no spin. The electron leaves the slab. Our own classical correction turns the thin slab, with a hole in every cell, into a thick solid with one hole. It treats the hole as a charge in a layered dielectric (after Komsa and Pasquarello, Phys. Rev. Lett. 110, 095505, 2013), whose permittivity is the slab's own answer to a field in r²SCAN. With a hole the bands' fillings are held, with few or no empty bands, so VASP's warnings of too few bands and of their order are expected. The energy is minimised until a step gains under 3 meV, or for at most 16 steps (twice, if those still gain over 30), in PBEsol from the ground state's orbitals, and then in each other functional from the last one's. That aims at the state which grows out of the ground state, though where the hole pulls an empty level down, electrons can drift into it. Charges are Bader's, from critic2, and count the hole's own. They're only a rough guide to a shift, since a hole makes its atom's basin swell, and the border between two atoms of one element moves easily. So a species' gain of Bader electrons overstates what the hole draws from the slab, most of all where its atom is bonded to the surface. A bond here is a distance within about 0.4 Å of the sum of two covalent radii.", "scale": "", "known_errors": "Our lab check was on OH, water and small molecules on oxides, half of them on TiO₂. r²SCAN missed 14 measured shifts between two lines of one element in one sample by 0.30 eV on average, or 11% of their mean size (HSE06 by 0.31 eV and PBEsol by 0.29 eV), and by 1.1 at most, and had the right sign in 14 of the 14 of 0.2 eV or more. It missed 4 distances between lines of unlike elements by 0.34 eV on average, or 0.16% (HSE06 by 0.26 eV and PBEsol by 0.53 eV), and by 0.5 at most. That met our own marks. It had no case like this one, with such a species on this sort of substrate, so these values' errors may be larger. A transition metal's own line in a compound is less sure: r²SCAN missed 6 measured shifts of Ti, Cr, Fe and Co between gases by 0.45 eV on average, or 18% (HSE06 by 0.30 eV). The scale of Mo is set in a metallic crystal, and carries over to other materials less well. On such scales r²SCAN's binding energies of gases were off from measurements by -0.1 to +0.1 eV for Sn, -1.2 to -0.3 eV for Ti, -1.1 to -0.3 eV for Cr, +0.3 to +0.4 eV for Fe and +0.2 to +0.9 eV for Co (at most 0.3%), and no other element was tested. A distance between such a line and another element's has that error too, and shifts between like compounds should be surer. On the molecules by which we chose the PAW files, r²SCAN's shifts differed on average from those of all-electron PySCF, whose whole core relaxes, by 0.17 eV for Mo (3%; 4 molecules; 0.04 eV in the final-state part alone), 0.04 eV for N (1%; 8 molecules; 0.02 eV in the final-state part alone), 0.05 eV for C (1%; 10 molecules; 0.03 eV in the final-state part alone), 0.03 eV for O (2%; 8 molecules; 0.05 eV in the final-state part alone) and 0.18 eV for Si (7%; 6 molecules; 0.11 eV in the final-state part alone). In tests on a few insulators and semiconductors, a line moved by 0.03 eV on average and 0.16 at most with the holes twice as far apart, at the same coverage (21 holes, in PBEsol); by 0.03 eV on average and 0.10 at most with a thicker slab (9 holes, in PBEsol); by 0.01 eV on average and 0.08 at most with a finer k-mesh (15 holes, in PBEsol); by 0.03 eV on average and 0.13 at most with a cutoff of 600 eV and exact projectors (9 holes, in r²SCAN). Between our thin slabs of one compound, the distance of the substrate's own lines from each other varies by up to about 0.4 eV (0.7 in SrTiO₃). No shift of a surface species from a free molecule was checked against measurements, and such a one also has the error of the face's vacuum level. The lines are for this coverage, and include the field of the species in the other cells. In three PBEsol tests outside metals, a quarter of the coverage moved a line by 0.14 to 0.37 eV, or 14 to 27% of the species' change to the vacuum level. A line also depends on its structure: bonds 0.02 Å shorter moved one molecule's Hf 4f by 0.22 eV.", "substrate": {"about": "Its own lines are of a hole on one atom near the clean slab's middle, which is only 4 Å under its outermost atoms, moved by their initial-state shifts to the mean of that element's atoms there.", "binding_energy_eV": {"Si 2p3/2": {"r²SCAN": 108.64, "HSE06": 108.69, "PBEsol": 108.4}, "O 1s": {"r²SCAN": 537.97, "HSE06": 537.95, "PBEsol": 537.94}}, "electronic_permittivity_in_the_slab's_middle_in_r²SCAN": 2.2, "change_of_the_vacuum_level_from_the_clean_face's_in_r²SCAN_eV": -1.13}, "lines": [{"line": "Mo 3d5/2", "atom": "Mo1", "which_is": "Mo in Mo(NtBu)2(NMe2)2 (which has no bond to the surface), bonded to 4 N", "atoms_like_it_with_itself": 1, "bond_lengths_ang": {"N": [1.74, 1.77, 1.98, 1.99]}, "height_over_the_clean_face's_outermost_heavy_atom_ang": 2.8, "binding_energy_eV": {"r²SCAN": 236.04, "HSE06": 236.63, "PBEsol": 235.68}, "shifts": [{"from": "free Mo(NtBu)2(NMe2)2's Mo bonded to 4 N", "eV": {"r²SCAN": 0.86, "HSE06": 0.87, "PBEsol": 0.85}, "initial-state_part_in_r²SCAN_eV": 1.47, "final-state_part_in_r²SCAN_eV": -0.61}], "in_r²SCAN": {"bader_charge_without_and_with_the_hole_e": [2.2, 1.84], "species'_gain_of_bader_electrons_with_the_hole": 0.08, "correction_for_the_hole's_images_already_included_eV": 2.39}}, {"line": "N 1s", "atom": "N2", "which_is": "N in Mo(NtBu)2(NMe2)2 (which has no bond to the surface), bonded to 2 C and Mo", "atoms_like_it_with_itself": 2, "bond_lengths_ang": {"C": [1.46, 1.46], "Mo": [1.98]}, "hydrogen_bonds": ["accepted from O, 2.08 Å from the H"], "height_over_the_clean_face's_outermost_heavy_atom_ang": 2.3, "binding_energy_eV": {"r²SCAN": 403.92, "HSE06": 403.98, "PBEsol": 404.08}, "shifts": [{"from": "free Mo(NtBu)2(NMe2)2's N bonded to 2 C and Mo", "eV": {"r²SCAN": 0.86, "HSE06": 0.85, "PBEsol": 0.84}, "initial-state_part_in_r²SCAN_eV": 1.43, "final-state_part_in_r²SCAN_eV": -0.57}], "in_r²SCAN": {"bader_charge_without_and_with_the_hole_e": [-1.21, -1.16], "species'_gain_of_bader_electrons_with_the_hole": 0.07, "range_of_the_like_atoms'_initial-state_shifts_from_this_one_eV": [0.0, 0.15], "correction_for_the_hole's_images_already_included_eV": 2.36}}, {"line": "C 1s", "atom": "C3", "which_is": "C in Mo(NtBu)2(NMe2)2 (which has no bond to the surface), bonded to 3 H and N", "atoms_like_it_with_itself": 4, "bond_lengths_ang": {"H": [1.09, 1.1, 1.1], "N": [1.46]}, "height_over_the_clean_face's_outermost_heavy_atom_ang": 2.3, "binding_energy_eV": {"r²SCAN": 291.24, "HSE06": 291.27, "PBEsol": 291.17}, "shifts": [{"from": "free Mo(NtBu)2(NMe2)2's C bonded to 3 H and N", "eV": {"r²SCAN": 0.48, "HSE06": 0.49, "PBEsol": 0.44}, "initial-state_part_in_r²SCAN_eV": 1.06, "final-state_part_in_r²SCAN_eV": -0.58}], "in_r²SCAN": {"bader_charge_without_and_with_the_hole_e": [0.38, -0.77], "species'_gain_of_bader_electrons_with_the_hole": 0.04, "range_of_the_like_atoms'_initial-state_shifts_from_this_one_eV": [-0.18, 0.17], "correction_for_the_hole's_images_already_included_eV": 2.35}}, {"line": "N 1s", "atom": "N4", "which_is": "N in Mo(NtBu)2(NMe2)2 (which has no bond to the surface), bonded to C and Mo", "atoms_like_it_with_itself": 2, "bond_lengths_ang": {"C": [1.44], "Mo": [1.74]}, "height_over_the_clean_face's_outermost_heavy_atom_ang": 4.5, "binding_energy_eV": {"r²SCAN": 403.07, "HSE06": 403.2, "PBEsol": 403.24}, "shifts": [{"from": "free Mo(NtBu)2(NMe2)2's N bonded to C and Mo", "eV": {"r²SCAN": 1.0, "HSE06": 1.01, "PBEsol": 0.96}, "initial-state_part_in_r²SCAN_eV": 1.54, "final-state_part_in_r²SCAN_eV": -0.54}], "in_r²SCAN": {"bader_charge_without_and_with_the_hole_e": [-1.16, -1.08], "species'_gain_of_bader_electrons_with_the_hole": 0.07, "correction_for_the_hole's_images_already_included_eV": 2.39}}, {"line": "C 1s", "atom": "C5", "which_is": "C in Mo(NtBu)2(NMe2)2 (which has no bond to the surface), bonded to N and 3 C", "atoms_like_it_with_itself": 2, "bond_lengths_ang": {"N": [1.46], "C": [1.53, 1.53, 1.53]}, "height_over_the_clean_face's_outermost_heavy_atom_ang": 2.8, "binding_energy_eV": {"r²SCAN": 291.53, "HSE06": 291.64, "PBEsol": 291.62}, "shifts": [{"from": "free Mo(NtBu)2(NMe2)2's C bonded to N and 3 C", "eV": {"r²SCAN": 0.54, "HSE06": 0.54, "PBEsol": 0.51}, "initial-state_part_in_r²SCAN_eV": 1.06, "final-state_part_in_r²SCAN_eV": -0.52}], "in_r²SCAN": {"bader_charge_without_and_with_the_hole_e": [0.42, -0.68], "species'_gain_of_bader_electrons_with_the_hole": 0.05, "range_of_the_like_atoms'_initial-state_shifts_from_this_one_eV": [0.0, 0.32], "correction_for_the_hole's_images_already_included_eV": 2.38}}, {"line": "C 1s", "atom": "C6", "which_is": "C in Mo(NtBu)2(NMe2)2 (which has no bond to the surface), bonded to 3 H and C", "atoms_like_it_with_itself": 6, "bond_lengths_ang": {"H": [1.09, 1.09, 1.09], "C": [1.53]}, "height_over_the_clean_face's_outermost_heavy_atom_ang": 4.2, "binding_energy_eV": {"r²SCAN": 290.47, "HSE06": 290.51, "PBEsol": 290.47}, "shifts": [{"from": "free Mo(NtBu)2(NMe2)2's C bonded to 3 H and C", "eV": {"r²SCAN": 0.59, "HSE06": 0.59, "PBEsol": 0.56}, "initial-state_part_in_r²SCAN_eV": 1.04, "final-state_part_in_r²SCAN_eV": -0.45}], "in_r²SCAN": {"bader_charge_without_and_with_the_hole_e": [-0.01, -1.1], "species'_gain_of_bader_electrons_with_the_hole": 0.05, "range_of_the_like_atoms'_initial-state_shifts_from_this_one_eV": [-0.29, 0.27], "correction_for_the_hole's_images_already_included_eV": 2.44}}], "agreement_of_the_functionals": {"shifts_whose_sign_they_agree_on": 6, "shifts_whose_sign_they_disagree_on": 0, "their_mean_span": "0.04 eV, or 5% of the shifts' mean size"}, "structure": {"about": "In Å, with z along the outward normal. The atoms with lines are numbered, and the rest of the species and the slab's nearest atoms follow.", "cell_ang": [[12.857, 0.0, 0.0], [-2.052, 12.692, 0.0], [0.0, 0.0, 26.0]], "atoms": ["Mo1 0.00 0.00 0.00", "N2 -1.36 -1.33 -0.57", "C3 -1.14 -2.77 -0.50", "N4 -0.17 0.26 1.71", "C5 2.92 -1.10 -0.04", "C6 3.27 -0.53 1.34", "C 2.93 -2.63 -0.01", "C 3.93 -0.59 -1.09", "N 1.59 -0.65 -0.43", "H 2.67 -3.03 -0.98", "H 2.22 -3.00 0.74", "H 3.93 -2.99 0.25", "H 3.89 0.50 -1.17", "H 4.94 -0.88 -0.80", "H 3.72 -1.02 -2.07", "H 2.56 -0.89 2.08", "H 3.25 0.56 1.32", "H 4.28 -0.86 1.63", "C 0.80 1.29 3.68", "C -0.30 0.37 3.14", "C -0.19 -1.02 3.76", "C -1.68 0.98 3.45", "H 1.78 0.87 3.47", "H 0.73 2.27 3.21", "H 0.69 1.41 4.76", "H -0.97 -1.68 3.37", "H 0.78 -1.47 3.53", "H -0.30 -0.96 4.85", "H -1.77 1.97 3.00", "H -1.82 1.07 4.53", "H -2.47 0.34 3.04", "C -1.00 2.79 -0.16", "N -0.25 1.77 -0.88", "C 0.84 2.38 -1.65", "H -1.40 3.53 -0.86", "H -1.84 2.35 0.38", "H -0.36 3.32 0.56", "H 0.43 3.16 -2.31", "H 1.35 1.64 -2.26", "H 1.57 2.86 -0.99", "C -2.71 -0.97 -0.15", "H -2.84 0.12 -0.18", "H -2.92 -1.32 0.87", "H -3.44 -1.40 -0.83", "H -0.15 -3.02 -0.88", "H -1.89 -3.30 -1.10", "H -1.22 -3.13 0.54", "H 1.30 -1.29 -2.03", "H -1.77 1.58 -2.19", "H -1.83 -1.50 -2.59", "O -1.15 3.48 -4.15", "O -2.59 -1.78 -3.13", "H 1.27 -3.93 -3.04", "O 2.60 0.24 -4.15", "O 1.19 -1.71 -2.92", "O 1.37 3.60 -4.88", "O -2.58 1.79 -2.71", "H 4.08 -4.99 -2.53", "Si -0.09 4.25 -5.10", "O 3.04 4.56 -3.08", "O 0.02 0.06 -4.55", "O 1.45 -4.87 -3.14", "Si 1.36 -0.80 -4.26", "O 4.90 -4.50 -2.69", "O 3.72 -3.06 -4.59", "O 5.11 0.40 -4.86", "Si -2.37 2.43 -4.18", "Si 2.91 3.96 -4.58", "H 3.92 4.80 -2.77", "O 3.75 2.58 -4.72", "O 0.04 5.80 -4.68"]}, "run_times": ["the ground state of a slab in VASP, in PBEsol and then r²SCAN and then HSE06, with its answer to a field (159 atoms): 2,184 s on 16 vCPUs (AMD EPYC).", "a core hole of a slab in VASP, in PBEsol and then r²SCAN and then HSE06, 6 runs (159 atoms): 1,204 to 1,810 s each on 16 vCPUs (AMD EPYC, Intel Xeon)."]}